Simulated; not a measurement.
{"series": "Capture at the (-4/-5) level of defects on a site of Hf in Hf₀.₅Zr₀.₅O₂ in hafnia's polar orthorhombic form, with Hf and Zr in alternate (001) planes", "what_changes": "the atom that is put in", "about": "These values are gathered from the members' own records, and the series may have further members that aren't given here. A pair of members is compared in the methods that have both. The methods disagree on it if two put it in opposite orders, each by more than any stated margin, and it's otherwise too close to tell if one is within that margin. Signs are counted likewise. A percentage is null where the mean size is within the margin. Agreement between methods doesn't show that they're right.", "quantities": [{"quantity": "the level above the valence band, in eV", "methods_and_checks": ["DFT, in supercells of 120 to 224 sites, with the screened hybrid HSE06, r²SCAN with 1/ε∞ of exact exchange (DD-r²SCAN), the middle-range hybrid HISS and plain r²SCAN. Each has its own band edges and its own curves, along the line between the two charges' minima. A small v is a vacancy. HSE06's levels passed their lab check, missing 55 measured ones, mostly in Si, Ge and GaN, by 0.13 eV on average (10% of the gap), while HISS's and r²SCAN's failed it. HSE06's differences within a host missed by 0.14 eV, nearly their own mean size, its only three in oxides were about 0.4 eV too shallow, and no gate oxide or silicon nitride was checked."], "members": [{"member": "Sb_Hf", "note": "-4 is never the stable charge. Its own record has further notes. Its -4 is a form that was reached from a neighbouring charge, 0.58 eV (10% of the gap) under the search's, and other members may have such a form uncounted. The search for starts, in HSE06 or r²SCAN, met a state well under its own lowest Sb_Hf(-4), at this charge or another, in which the host had rearranged further or another defect had formed. That state wasn't taken as a start.", "HSE06": 4.85, "DD-r²SCAN": 5.24, "HISS": 5.48, "r²SCAN": 4.13}, {"member": "Au_Hf", "note": "-4 is never the stable charge. Its own record has further notes. In Au_Hf(-5), Au has left its site.", "HSE06": 3.67, "DD-r²SCAN": 4.03, "HISS": 4.4, "r²SCAN": 2.8}], "agreement": {"margin": 0.03, "all methods": {"on_each_member's_sign": {"agree": 2, "disagree": 0}, "on_each_pair's_order": {"agree": 1, "disagree": 0}}, "DD-r²SCAN against HSE06": {"on_each_member's_sign": {"agree": 2, "disagree": 0}, "on_each_pair's_order": {"agree": 1, "disagree": 0}, "mean_difference": 0.375, "mean_absolute_difference_as_percent_of_the_mean_size": 8.8, "mean_absolute_difference_in_changes_between_members_as_percent_of_their_mean_size": 2.5}, "HISS against HSE06": {"on_each_member's_sign": {"agree": 2, "disagree": 0}, "on_each_pair's_order": {"agree": 1, "disagree": 0}, "mean_difference": 0.68, "mean_absolute_difference_as_percent_of_the_mean_size": 16.0, "mean_absolute_difference_in_changes_between_members_as_percent_of_their_mean_size": 8.5}, "r²SCAN against HSE06": {"on_each_member's_sign": {"agree": 2, "disagree": 0}, "on_each_pair's_order": {"agree": 1, "disagree": 0}, "mean_difference": -0.795, "mean_absolute_difference_as_percent_of_the_mean_size": 18.7, "mean_absolute_difference_in_changes_between_members_as_percent_of_their_mean_size": 12.7}}}, {"quantity": "the mean of the two charges' relaxation energies, in eV", "methods_and_checks": ["DFT, in supercells of 120 to 224 sites, with the screened hybrid HSE06, r²SCAN with 1/ε∞ of exact exchange (DD-r²SCAN), the middle-range hybrid HISS and plain r²SCAN. Each has its own band edges and its own curves, along the line between the two charges' minima. A small v is a vacancy. These missed their lab check: 20 in HSE06, mostly in GaN, were too large by 0.17 eV on average (53% of their mean), as an offset and not a factor, though changes within a host were good to 28%."], "members": [{"member": "Sb_Hf", "note": "-4 is never the stable charge. Its own record has further notes. Its -4 is a form that was reached from a neighbouring charge, 0.58 eV (10% of the gap) under the search's, and other members may have such a form uncounted.", "HSE06": 1.19, "DD-r²SCAN": 1.23, "HISS": 1.3, "r²SCAN": 1.08}, {"member": "Au_Hf", "note": "-4 is never the stable charge. Its own record has further notes. In Au_Hf(-5), Au has left its site.", "HSE06": 1.07, "DD-r²SCAN": 1.12, "HISS": 1.16, "r²SCAN": 1.03}], "agreement": {"margin": 0.03, "all methods": {"on_each_member's_sign": {"agree": 2, "disagree": 0}, "on_each_pair's_order": {"agree": 1, "disagree": 0}}, "DD-r²SCAN against HSE06": {"on_each_member's_sign": {"agree": 2, "disagree": 0}, "on_each_pair's_order": {"agree": 1, "disagree": 0}, "mean_difference": 0.045, "mean_absolute_difference_as_percent_of_the_mean_size": 4.0, "mean_absolute_difference_in_changes_between_members_as_percent_of_their_mean_size": 8.3}, "HISS against HSE06": {"on_each_member's_sign": {"agree": 2, "disagree": 0}, "on_each_pair's_order": {"agree": 1, "disagree": 0}, "mean_difference": 0.1, "mean_absolute_difference_as_percent_of_the_mean_size": 8.8, "mean_absolute_difference_in_changes_between_members_as_percent_of_their_mean_size": 16.7}, "r²SCAN against HSE06": {"on_each_member's_sign": {"agree": 2, "disagree": 0}, "on_each_pair's_order": {"agree": 1, "disagree": 0}, "mean_difference": -0.075, "mean_absolute_difference_as_percent_of_the_mean_size": 6.6, "mean_absolute_difference_in_changes_between_members_as_percent_of_their_mean_size": 58.3}}}, {"quantity": "the classical barrier to capturing an electron, in eV, where the level is in the gap and the curves give one under 2.5", "methods_and_checks": ["DFT, in supercells of 120 to 224 sites, with the screened hybrid HSE06, r²SCAN with 1/ε∞ of exact exchange (DD-r²SCAN), the middle-range hybrid HISS and plain r²SCAN. Each has its own band edges and its own curves, along the line between the two charges' minima. A small v is a vacancy. These missed their lab check: half of 16 in HSE06 were 0.12 to 2.3 eV where the measured activation energy is under 0.09, so a high one doesn't show that the real capture is slow."], "members": [{"member": "Sb_Hf", "note": "-4 is never the stable charge. Its own record has further notes. Its -4 is a form that was reached from a neighbouring charge, 0.58 eV (10% of the gap) under the search's, and other members may have such a form uncounted.", "HSE06": 0.04, "DD-r²SCAN": 0.0, "HISS": 0.02}, {"member": "Au_Hf", "note": "-4 is never the stable charge. Its own record has further notes. In Au_Hf(-5), Au has left its site.", "r²SCAN": 0.08}]}]}